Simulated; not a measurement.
{"formula": "RbTb2CuS4", "space_group": "Cmcm", "property": "band gap", "method": {"name": "HSE06, without phonons or spin–orbit coupling", "program": "our DFT code", "known_error": "In our tests on 80 compounds of Cu or Ag, HSE06 missed the measured gap by 0.35 eV on average, and was usually too narrow."}, "notes": ["Real 4f levels can lie within the gap, and absorb light below it.", "Coordinates of k are in the reciprocal axes of the conventional cell.", "The remaining notes are on the crystal's structure and ground state.", "Tb is calculated as trivalent, with its 4f electrons held in the core, so their moment and levels are left out. Its PAW file is pslibrary's, regenerated with an added f projector that was set by agreement with VASP."], "structure": {"cell": {"a": 3.983, "b": 13.748, "c": 13.769}, "sites": [["Rb", "4c", 0, 0.1068, 0.25], ["Tb", "8f", 0, 0.3656, 0.0618], ["Cu", "4c", 0, 0.8342, 0.25], ["S", "4a", 0, 0, 0], ["S", "4c", 0, 0.4239, 0.25], ["S", "8f", 0, 0.2602, 0.6096]], "relaxed_in": "r²SCAN", "starting_structure": "a calculated one from the Open Quantum Materials Database"}, "values": {"band_gap_eV": 1.92, "gap_type": "indirect", "valence_top_at": "Γ", "conduction_bottom_at": "zone-boundary point k = (0, 1, 0)", "least_direct_gap_eV": 2.08, "least_direct_gap_at": "zone-boundary point k = (0, 1, 0)"}, "ground_state": {"method": "r²SCAN", "program": "our DFT code", "energy_above_hull_meV_per_atom": 0, "band_gap_eV": 1.18, "magnetic_order_without_4f_moments": "none"}, "run_times": {"this_property": ["Our DFT code, HSE06 single point with band energies (16 atoms, 40 k-points, bands at 2 k-points): 5.5 min on 16 vCPUs (Intel Xeon)."]}}